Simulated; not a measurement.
{"formula": "Rb2MgPa2Se6", "space_group": "C2/m", "property": "relaxed structure and formation energy", "method": {"name": "r²SCAN+rVV10", "program": "dft", "known_error": "On compounds of Pa to Cm in our tests, with or without rVV10, it missed over 50 measured formation enthalpies by 0.07 to 0.08 eV per atom and 147 volumes by 2.2% on average. Its competing phases and elements may have used any of our builds. Put on one zero, their energies agreed within 0.13 meV per atom in nine of ten, but about one magnetic run in fifty ended in another state."}, "notes": ["A learned potential took the relaxation's first steps, and DFT finished it. No distortion of lower symmetry was looked for, except any that an order of spins or orbitals brings, so the crystal may be unstable against one.", "The values with spin–orbit coupling rest on a further run, with no atom moved and the spins started along c. All the others leave it out. With Pa to Cm we haven't tested the coupling's effect on the formation energy against measurement, and it can differ much between functionals and between programs.", "The hull is built from a list of measured and predicted phases of these elements, in the same method. Most of those were relaxed by a learned potential and then loosely by DFT, which in a few left the potential's cell as it was.", "In our tests the cohesive energies of Th to Cm missed by up to 1 eV per atom.", "A label such as Se1 counts that element's sites, in the structure's order.", "The formation energy is relative to bcc Rb, hcp Mg, tetragonal Pa and trigonal Se.", "Our list of phases has no other structure of this formula, so none was compared.", "Few compounds of Pa have been made, so a missing competing phase is likelier than usual.", "A partly filled 5f shell has several states in r²SCAN, and a calculation can end in one that is up to 0.1 eV per atom above the lowest, with another gap and another ranking of the magnetic orders.", "The moments on protactinium are the spins alone, without the orbital moment, which opposes the spin and is usually as large or larger. The real moments on protactinium, and their order, may be quite different, or they may vanish.", "Protactinium has no stable isotope, so this crystal is radioactive.", "Its gap is called direct or indirect in the zone of the magnetic cell, which is twice as large as the crystal's primitive cell and folds its bands. r²SCAN puts the filled 5f levels of protactinium too high and the empty ones too low, so the real gap may be much wider than r²SCAN's.", "With spin–orbit coupling a gap in r²SCAN+rVV10 is usually too narrow, so it needn't be nearer the real one than the gap without.", "r²SCAN+rVV10 can choose the wrong magnetic order, or give one to a crystal that really has none."], "caution": "Some of these results are doubtful; see the notes after them.", "structure": {"cell": {"a": 7.187, "b": 12.415, "c": 8.399, "beta": 106.48}, "sites": [["Rb", "4g", 0, 0.166, 0], ["Mg", "2c", 0, 0, 0.5], ["Pa", "4h", 0, 0.3334, 0.5], ["Se", "4i", 0.2622, 0, 0.3087], ["Se", "8j", 0.2296, 0.1645, 0.6938]], "relaxed_in": "r²SCAN+rVV10", "before_relaxation": {"source": "a calculated one from the Alexandria database", "space_group": "C2/m", "cell": {"a": 7.174, "b": 12.422, "c": 8.57, "beta": 105.95}, "sites": [["Rb", "4g", 0, 0.1657, 0], ["Mg", "2c", 0, 0, 0.5], ["Pa", "4h", 0, 0.3345, 0.5], ["Se", "4i", 0.2643, 0, 0.3105], ["Se", "8j", 0.2286, 0.1663, 0.6903]]}}, "values": {"formation_energy_eV_per_atom": -1.588, "energy_above_hull_meV_per_atom": 30, "cohesive_energy_eV_per_atom": 4.63, "band_gap_eV": 0.66, "gap_is_direct": true, "least_direct_gap_eV": 0.66, "density_g_per_cm3": 5.23, "volume_Å3_per_atom": 32.66, "magnetic_order": "antiferromagnetic", "kind_of_order_is_decided_in_this_method": true, "net_moment_μB_per_formula_unit": 0.0, "formation_energy_with_spin_orbit_eV_per_atom": -1.587, "band_gap_with_spin_orbit_eV": 0.51, "dimensions_of_bonding": 3, "is_polar": false, "nearest_neighbours_Å": {"Mg–Se": 2.8, "Pa–Se": 2.87, "Rb–Se": 3.43}, "neighbours": {"Rb": "6 Se (4 at 3.43 and 2 at 3.46 Å)", "Mg": "6 Se (2 at 2.80 and 4 at 2.83 Å) [MgSe₆ octahedron]", "Pa": "6 Se at 2.87 Å [PaSe₆ octahedron, angles 85 to 94°]", "Se1": "1 Mg at 2.80 Å, 2 Pa at 2.87 Å and 2 Rb at 3.43 Å", "Se2": "1 Mg at 2.83 Å, 2 Pa at 2.87 Å and 2 Rb at 3.43 and 3.46 Å"}, "lowest_mixture_of_other_formulas": [{"formula": "Rb2Pa2Se5", "space_group": "Cmce", "share_of_atoms": 0.818, "formation_energy_eV_per_atom": -1.65, "structure_is_from": "Alexandria"}, {"formula": "MgSe", "space_group": "Fm-3m", "share_of_atoms": 0.182, "formation_energy_eV_per_atom": -1.473, "structure_is_from": "the Materials Project"}], "energy_above_that_mixture_meV_per_atom": 30}, "notes_on_the_results": {"notes": ["Through its 6 Se, Mg shares edges with 6 Pa. Through its 6 Se, Pa shares edges with 3 Mg and 3 Pa. That count leaves out Rb.", "Spin–orbit coupling changes the gap by at most a third, and on average narrows the direct gaps by under a third of the least one, so the bands are taken not to be inverted by it. Its band edges weren't searched for again with spin–orbit coupling, so its gap with that may be too wide."]}, "run_times": {"relaxation_and_ground_state": ["The learned potential PET-MAD, first guess at the structure, which DFT may not use (11 atoms): 25 s on 4 vCPUs (AMD EPYC).", "r²SCAN+rVV10 single point (11 atoms, 24 k-points, spin-polarised): 94 s on 4 vCPUs (Intel Xeon).", "r²SCAN+rVV10 single point, 10 runs (spin-polarised): from 30 s (11 atoms, 100 k-points, light settings) to 4.0 min (11 atoms, 240 k-points) on 16 vCPUs, summing to 18 min.", "r²SCAN+rVV10 relaxation, 2 runs (spin-polarised): 6.4 min (22 atoms, 24 k-points, 2 steps) and 7.9 min (11 atoms, 108 k-points, 7 steps) on 16 vCPUs (Intel Xeon).", "r²SCAN+rVV10 single point, 12 runs: from 8 s (11 atoms, 100 k-points, light settings) to 58 s (22 atoms, 60 k-points, spin-polarised, light settings) on 16 vCPUs, summing to 5.7 min.", "r²SCAN+rVV10 relaxation (22 atoms, 24 k-points, spin-polarised, 6 steps): 60 s on 16 vCPUs (Intel Xeon).", "r²SCAN+rVV10 single point with band energies, 3 runs (22 atoms, spin-polarised): from 25 s (20 k-points, bands at 14 k-points) to 2.0 min (60 k-points, bands at 37 k-points) on 16 vCPUs, summing to 3.6 min.", "r²SCAN+rVV10+SOC single point with band energies (22 atoms, 20 k-points, bands at 14 k-points): 2.4 min on 16 vCPUs (Intel Xeon).", "Together these used 12 vCPU-hours."]}}